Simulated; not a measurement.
{"formula": "Nb2MoFe", "space_group": "P4/mmm", "property": "Bader charges", "method": {"name": "r²SCAN, with Bader's analysis of the density", "program": "our DFT code", "known_error": "In our tests on over 100 crystals, our DFT code's and VASP's mean charges of an element differed by 0.01 e in the median, and by about 0.3 e at most, in perchlorates, where our DFT code's match a calculation with all the electrons."}, "notes": ["A Bader charge is not an oxidation state: in a salt it's usually smaller, and in an alloy it also counts how the atoms share the space.", "Our own script averages the atoms' charges, and gives any maximum of the density on a bond between two like atoms of a non-metal or metalloid to those atoms.", "Electrons between the atoms, as in an electride, count as an atom's unless the density has a maximum there.", "The remaining notes are on the crystal's structure and ground state.", "r²SCAN puts the magnetic metals Cr, Fe and Co too low in energy beside many of their compounds, so one that has been made can seem unstable, most of all where that element is among its competing phases.", "r²SCAN can give a metal moments that are too large, or that the real one lacks, and can choose the wrong order."], "structure": {"cell": {"a": 3.194, "c": 6.196}, "sites": [["Nb", "2g", 0, 0, 0.2545], ["Mo", "1c", 0.5, 0.5, 0], ["Fe", "1d", 0.5, 0.5, 0.5]], "relaxed_in": "r²SCAN", "starting_structure": "a calculated one from the Alexandria database"}, "values": {"mean_charges_e": {"Nb": 0.65, "Mo": -0.6, "Fe": -0.7}, "mean_basin_volumes_Å3": {"Nb": 15.1, "Mo": 17.8, "Fe": 15.2}}, "ground_state": {"method": "r²SCAN", "program": "our DFT code", "energy_above_hull_meV_per_atom": 64, "magnetic_order": "ferromagnetic"}, "run_times": {"this_property": ["Our DFT code, r²SCAN single point with Bader charges (4 atoms, 3,388 k-points, spin-polarised): 50 s on 4 vCPUs (AMD EPYC)."]}}